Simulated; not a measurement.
{"formula": "PdGeTeO6", "space_group": "P-31c", "property": "electric field gradients and quadrupole couplings", "method": {"name": "r²SCAN", "program": "dft", "known_error": "In our tests on 74 crystals, none a known magnet or with a U, 83 quadrupole couplings lay typically 10% from the measured ones, but small ones can be far off, and in four salts with nearly degenerate d orbitals Fe's Mössbauer splittings were mostly 1.6 to 3 times too large."}, "notes": ["The gradients are for atoms at rest. Vzz is the tensor's principal value of largest size. A coupling is the size of eQVzz/h, for the isotope's tabulated quadrupole moment Q (Stone, IAEA, INDC(NDS)-0833, 2021).", "Spin–orbit coupling is left out, which can move the gradients at and beside Te. In our tests it moved some heavy elements' by next to nothing, and Bi's in Bi₂Se₃ by over half.", "The gradients are those of the magnetic state, whose order, uneven filling of the orbitals or slight distortion can give a site a gradient or an asymmetry that the structure's symmetry forbids. Where it makes a site's atoms differ, the largest is given. An NQR line leaves out the hyperfine field of that order, which would split it.", "The remaining notes are on the crystal's structure and ground state.", "r²SCAN can choose the wrong magnetic order, or give one to a crystal that really has none."], "caution": "The crystal's structure or ground state is in some doubt; see the notes after the results.", "values": {"sites": {"Pd": {"Vzz_1e21_V_per_m2": null}, "Ge": {"Vzz_1e21_V_per_m2": 2.41, "asymmetry": 0.0, "isotope": "73Ge", "quadrupole_coupling_size_MHz": 11.4, "highest_NQR_line_MHz": 1.91}, "Te": {"Vzz_1e21_V_per_m2": 5.09, "asymmetry": 0.0}, "O": {"Vzz_1e21_V_per_m2": -12.3, "asymmetry": 0.56, "Vzz_axis": "at 82° to its shortest bond (to Ge)", "isotope": "17O", "quadrupole_coupling_size_MHz": 7.6, "highest_NQR_line_MHz": 2.16}}}, "structure": {"cell": {"a": 5.045, "c": 9.335}, "sites": [["Pd", "2b", 0, 0, 0], ["Ge", "2c", "1/3", "2/3", 0.25], ["Te", "2d", "2/3", "1/3", 0.25], ["O", "12i", 0.0051, 0.3689, 0.1381]], "relaxed_in": "r²SCAN", "starting_structure": "a calculated one from the Alexandria database"}, "ground_state": {"method": "r²SCAN", "program": "dft", "energy_above_hull_meV_per_atom": 30, "magnetic_order": "antiferromagnetic"}, "notes_on_the_results": {"notes": ["In 10²¹ V/m², Vzz comes out as −1.22 (asymmetry 0.00) at Pd. That isn't given as a value, since it's what is left of large parts that cancel, on which our codes have disagreed.", "By Löwdin's projections, O's p orbital along the axis of Vzz holds 1.87 electrons, and the two across it 1.58 each on average. These counts move charge from anions to cations, so they compare only between sites with like neighbours, and to about 0.03 electron. In our tests such counts followed large changes of a gradient, but not always those of about 10%.", "The remaining notes are on the crystal's structure and ground state.", "Without a U, the gap in r²SCAN of a compound with moments on an open d shell can be several times too narrow."]}, "run_times": {"this_property": ["r²SCAN single point with electric field gradients (18 atoms, 256 k-points, spin-polarised): 21 s on 16 vCPUs (AMD EPYC).", "r²SCAN single point (18 atoms, 256 k-points, spin-polarised): 22 s on 16 vCPUs (AMD EPYC).", "Together these used 11 vCPU-minutes."]}}